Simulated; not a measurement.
{"formula": "BaPdMoO6", "space_group": "P312", "property": "lattice thermal conductivity", "of": {"temperature_K": 600}, "method": {"name": "the phonons' Boltzmann equation with three-phonon, four-phonon and isotope scattering, and wave-like tunnelling between branches, on forces from r²SCAN", "program": "The DFT code, phono3py 4.13 and FourPhonon 1.3, with our own scripts for the force constants", "known_error": "In our test of r²SCAN near 300 K on 7 crystals with such strongly damped phonons, it was typically a factor of 1.4 from the measured value, and mostly too low."}, "notes": ["The crystal is taken as perfectly ordered, and any mixing of its elements on one kind of site, as in a solid solution, would usually lower the conductivity, and greatly if their masses differ widely.", "The conductivity is a mean over directions, for the perfect lattice as it is at 0 K, whether or not that survives to this temperature.", "The force constants were fitted to the forces in 158 randomly displaced supercells, with Born charges found by perturbation theory with r²SCAN.", "The strongest bonds set the cubic forces' share, which says little of a loosely held atom.", "The carriers' medians are weighted by the heat that each mode carries, and that of the free path needn't be the product of the other two. These medians follow whichever modes still carry the heat, so more scattering can raise them.", "Branches are counted from the lowest at each wavevector.", "The phonons' mesh has 1,089 wavevectors, and a listed mode's share of the heat is that of all its equivalent wavevectors together. The modes nearest Γ also stand for the longer waves that the mesh misses, so their shares, and those of the lowest frequencies, depend on the mesh. The four-phonon rates are sampled at random, so the lifetime and share of a mode that is scattered mostly that way can be far off.", "Tunnelling between branches is in the conductivity, and is left out of the shares of the heat and of the medians.", "Wavevectors q are in the reciprocal axes of the conventional cell.", "The remaining notes are on the crystal's structure and ground state.", "In our tests on compounds of Rh, Ir, Pd, Pt or Au with oxygen or a halogen, the gap in r²SCAN was typically 30 to 50% narrower than HSE06's, which may itself be too wide."], "caution": "Some of these results are doubtful; see the notes after them.", "structure": {"cell": {"a": 5.258, "c": 5.682}, "sites": [["Ba", "1a", 0, 0, 0], ["Pd", "1d", "1/3", "2/3", 0.5], ["Mo", "1f", "2/3", "1/3", 0.5], ["O", "6l", 0.3911, 0.0107, 0.3097]], "relaxed_in": "r²SCAN", "starting_structure": "a calculated one from the Alexandria database"}, "values": {"conductivity_W_per_m_K": 1.9, "conductivity_by_axis_W_per_m_K": {"a": 2.2, "b": 2.2, "c": 1.2}, "isotopically_pure_conductivity_W_per_m_K": 1.9, "conductivity_in_100_nm_grains_W_per_m_K": 1.7, "conductivity_by_axis_within_one_100_nm_grain_W_per_m_K": {"a": 2.0, "b": 2.0, "c": 1.1}, "frequency_below_which_heat_is_carried_in_100_nm_grains_cm-1": {"50%": 60, "90%": 264}, "percent_of_heat_by_the_lowest_three_branches_in_100_nm_grains": 64, "lattice_thermal_diffusivity_mm2_per_s": 0.74, "isochoric_heat_capacity_MJ_per_m3_K": 2.54, "heat_carriers": {"median_free_path_nm": 4.6, "median_speed_km_per_s": 2.5, "median_lifetime_ps": 1.9, "percent_of_heat_capacity_that_carries_half_the_heat": 2.5}, "frequency_below_which_heat_is_carried_cm-1": {"50%": 54, "90%": 257}, "percent_of_heat_by_frequency_cm-1": {"0 to 50": 44, "50 to 100": 28, "100 to 150": 10, "150 to 200": 5, "200 to 250": 3, "250 to 300": 6, "over 300": 5}, "percent_of_heat_by_branch": {"1": 22, "2": 24, "3": 21, "4": 3, "5": 2, "6": 9, "7 to 27": 19}, "modes_that_carry_the_most_heat": [{"branch": 3, "at": "q = (1/11, 0, 0)", "equivalent_wavevectors": 6, "frequency_cm-1": 39, "speed_km_per_s": 5.6, "lifetime_ps": 11, "percent_of_heat": 7.3}, {"branch": 2, "at": "q = (1/11, 0, 1/9)", "equivalent_wavevectors": 12, "frequency_cm-1": 24, "speed_km_per_s": 2.7, "lifetime_ps": 14, "percent_of_heat": 3.7}, {"branch": 3, "at": "q = (0, 0, 1/9)", "equivalent_wavevectors": 2, "frequency_cm-1": 28, "speed_km_per_s": 4.2, "lifetime_ps": 25, "percent_of_heat": 3.3}, {"branch": 3, "at": "q = (1/11, 0, 1/9)", "equivalent_wavevectors": 12, "frequency_cm-1": 46, "speed_km_per_s": 4.9, "lifetime_ps": 3.6, "percent_of_heat": 3.2}, {"branch": 1, "at": "q = (1/11, 0, 1/9)", "equivalent_wavevectors": 12, "frequency_cm-1": 21, "speed_km_per_s": 2.8, "lifetime_ps": 6.4, "percent_of_heat": 1.8}, {"branch": 2, "at": "q = (1/11, 0, 0)", "equivalent_wavevectors": 6, "frequency_cm-1": 21, "speed_km_per_s": 3.0, "lifetime_ps": 9.3, "percent_of_heat": 1.8}, {"branch": 2, "at": "q = (1/11, 1/11, 0)", "equivalent_wavevectors": 6, "frequency_cm-1": 32, "speed_km_per_s": 2.8, "lifetime_ps": 12, "percent_of_heat": 1.5}, {"branch": 2, "at": "q = (1/11, 0, 2/9)", "equivalent_wavevectors": 12, "frequency_cm-1": 40, "speed_km_per_s": 2.6, "lifetime_ps": 4.2, "percent_of_heat": 0.8}], "heat_capacity_weighted_anharmonic_linewidth_percent_of_frequency": 5.3, "cubic_forces_at_classical_thermal_displacements_percent_of_harmonic": 23, "four_phonon_percent_of_heat_carrying_phonons_scattering": 16, "tunnelling_percent_of_conductivity": 25}, "ground_state": {"method": "r²SCAN", "program": "dft", "energy_above_hull_meV_per_atom": 123, "magnetic_order": "none"}, "notes_on_the_results": {"notes": ["The conductivity would be 15% higher without four-phonon scattering, and unchanged in the relaxation-time approximation.", "Our own correction for the longest sound waves, which phono3py's mesh samples poorly, gives 7% of the conductivity.", "The grains' walls are taken to scatter every phonon. The conductivity in grains includes 0.47 W/(m K) of tunnelling, which was calculated again with the walls' scattering added to the modes' widths. The values by axis within one grain include tunnelling.", "Tunnelling isn't calculated again for the mean values without four-phonon scattering and with one isotope of each element, but is held at 0.47 W/(m K).", "By the fitted force constants, the lowest optical mode at Γ is 61 cm⁻¹, moving the atoms mostly along c, with 36% of its kinetic energy on Ba, 35% on O and 24% on Pd; and the lowest mode of the waves that double the cell, at L, is 17 cm⁻¹, moving the atoms mostly perpendicular to c, with 47% of its kinetic energy on Ba, 22% on O, 16% on Mo and 15% on Pd. Under 40 cm⁻¹ the fit can be off by tens of cm⁻¹, and can hide a weak instability. A mode can be low because its atoms are heavy, so these shares needn't show which atom is held most loosely.", "At 600 K its phonons are strongly damped. Heat then also shifts their frequencies, which is left out, and can change the value by a third or more.", "In its harmonic spectrum, by frozen waves, a mode at Γ or on the zone's boundary is too soft, beside the calculation's noise, to be sure of its frequency or that it's real."]}, "run_times": {"this_property": ["Drawing of randomly displaced supercells: 2 s on 4 vCPUs (Intel Xeon).", "r²SCAN single point, 108 runs: from 6 s (45 atoms, 12 k-points) to 37 s (45 atoms, 3×3×3 k-mesh) on 16 vCPUs, summing to 25 min.", "r²SCAN single point, 54 runs: from 14 s (27 atoms, 12 k-points) to 58 s (27 atoms, 24 k-points) on 4 vCPUs (Intel Xeon), summing to 24 min.", "r²SCAN DFPT permittivity and Born charges with their ground state (9 atoms, 5×5×5 k-mesh, further k-points of its own for the field's response): 13 s on 16 vCPUs (AMD EPYC).", "phono3py and FourPhonon, phonon Boltzmann transport with three-phonon scattering and randomly sampled four-phonon processes, after a fit of force constants to given forces (9 atoms, 1,089 three-phonon q-points): 4.6 min on 16 vCPUs (AMD EPYC).", "Together these used 9.6 vCPU-hours."]}}